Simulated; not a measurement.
{"formula": "NiCu3", "space_group": "R-3m", "property": "magnetocrystalline anisotropy and orbital moments", "method": {"name": "r²SCAN with spin–orbit coupling, in the projected form, by second variation, summed by tetrahedra", "program": "dft", "known_error": "On 20 ferromagnetic metals in our tests, given their measured structures and orders, it had the measured easy direction for 16 and the anisotropy constant within a factor of two for 10, but another order can reverse its sign. r²SCAN has no unique form for spins that can tilt. On 60 random magnets with small cells, in the DFT code but with smearing, older PAW data and coarser k-meshes, the spin–orbit part in its multicollinear form, which we trust less, differed from the projected form's by a median of 21%, and had the other sign for 6. In the projected form, second variation came within 10% of self-consistent runs for 56 of the 58 of those that had both."}, "notes": ["The anisotropy is for 0 K, and includes the dipolar energy. We haven't tested the orbital moments against measurements."], "caution": "Some of these results are doubtful; see the notes after them.", "values": {"anisotropy_constant_MJ_per_m3": 0.048, "anisotropy_energy_meV_per_magnetic_atom": 0.013, "easy_axis": "c", "direction_is_clear_of_the_k_point_error": false, "spin_magnetisation_T": 0.1, "orbital_moments_μB": {"spins along c": {"Ni": 0.046}, "spins along a": {"Ni": 0.034}}}, "structure": {"cell": {"a": 2.503, "c": 24.64}, "sites": [["Ni", "3a", 0, 0, 0], ["Cu", "3b", 0, 0, 0.5], ["Cu", "6c", 0, 0, 0.251]], "relaxed_in": "r²SCAN", "starting_structure": "a calculated one from the Alexandria database"}, "ground_state": {"method": "r²SCAN", "program": "dft", "energy_above_hull_meV_per_atom": 16, "magnetic_order": "ferromagnetic", "kind_of_order_is_decided_in_this_method": false}, "notes_on_the_results": {"notes": ["Spin–orbit coupling is added to the collinear state by second variation. In r²SCAN the spin moments within atomic spheres are Ni 0.45 μB.", "The easy axis comes out as c. Spins at right angles to it, along a, cost 0.0133 meV per magnetic atom more, so K = 0.048 MJ/m³, to within about 0.028 from the k-points and how they are summed. K is too near its error, so which direction is easier isn't settled.", "In meV per magnetic atom, the energy along a less that along c is made of +0.0107 from spin–orbit coupling in second variation with smearing, +0.0064 from removing the smearing and −0.0038 from the dipolar fields between the atoms (without a sample's shape). Half the change in each element's spin–orbit energy is Ni +0.0078, Cu +0.0011. That splits what two elements cause together equally between them, and would add up to the first part if second order were exact. The shares leave out what removing the smearing adds, so they are at best a rough guide to which element causes the anisotropy.", "Orbital moments are means over a site's atoms, projected on orthogonalised (Löwdin) atomic orbitals, in second variation, and positive where parallel to the atom's spin.", "The anisotropy field 2|K|/M would be 1.25 T and the hardness 2.55, but no field, magnetic hardness or energy product is given as a value, since K's sign isn't settled.", "The dipolar part is summed over the spin density of the run without spin–orbit coupling. It leaves out each atom's field on itself, taking an atom to be all the points that lie nearest to it. With touching spheres as the atoms, it would be −0.0037 meV per magnetic atom, in place of −0.0038.", "In its projected form, r²SCAN sees the spin density only along the direction that is being tested, so a tilt of the spins away from that direction has no exchange field.", "The finest k-mesh has 8,192 points. The directions' energies are summed on it by tetrahedra, which have no smearing but converge more slowly with the k-mesh. The density, the spin and orbital moments and the elements' shares have a Gaussian smearing of 0.1 eV. The PAW data and the cutoff, of 528 eV, are the defaults of the DFT code.", "The remaining notes are on the crystal's structure and ground state.", "The magnetic order is undecided, since the lowest states are too close to rank with confidence. DFT often gives a metal weak moments that the real one lacks, so this one's may not be real."]}, "run_times": {"this_property": ["r²SCAN single point (4 atoms, 1,024 k-points, spin-polarised): 9 s on 4 vCPUs (Intel Xeon).", "NumPy and SciPy, dipolar sum over the spin density: 1 s on 4 vCPUs (Intel Xeon).", "r²SCAN single point with force-theorem magnetic anisotropy, continued from the converged state (4 atoms, 1,024 k-points, 8,192-point k-mesh for the non-self-consistent bands, spin-polarised): 71 s on 4 vCPUs (Intel Xeon).", "Together these used 5.4 vCPU-minutes."]}}